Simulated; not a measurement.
{"formula": "Fe2TiAl", "space_group": "P4/mmm", "property": "relaxed structure and formation energy", "method": {"name": "r²SCAN", "program": "dft", "known_error": "On magnetic metals in our tests, it missed measured formation enthalpies by 0.08 eV per atom and volumes by 2% on average. Its competing phases and elements may have used any of our builds. Put on one zero, their energies agreed within 0.13 meV per atom in nine of ten, but about one magnetic run in fifty ended in another state."}, "notes": ["A learned potential took the relaxation's first steps, and DFT finished it. No distortion of lower symmetry was looked for, except any that an order of spins or orbitals brings, so the crystal may be unstable against one.", "The hull is built from a list of measured and predicted phases of these elements, in the same method. Most of those were relaxed by a learned potential and then loosely by DFT, which in a few left the potential's cell as it was.", "In our tests the cohesive energies of 22 transition metals missed by 0.4 eV per atom on average, and a compound carries its elements' errors in proportion.", "The states at the Fermi level are averaged over about 0.1 eV.", "r²SCAN puts the magnetic metals Cr, Fe and Co too low in energy beside many of their compounds, so one that has been made can seem unstable, most of all where that element is among its competing phases. In our tests, the formation energies of CoSb, Co₂P, Zr₂Co, HfCo₂, FeGe, FeSi and Cr₃Si lay about 0.1 to 0.2 eV per atom above measured ones, but those of Pt's alloys with Cr or Fe (CrPt₃, FePt, FePt₃ and Fe₃Pt) lay about as far below.", "r²SCAN can give a metal moments that are too large, or that the real one lacks, and can choose the wrong order."], "values": {"formation_energy_eV_per_atom": -0.214, "energy_above_hull_meV_per_atom": 89, "cohesive_energy_eV_per_atom": 4.62, "band_gap_eV": 0.0, "states_at_fermi_level_per_eV_per_atom": 0.52, "unenhanced_sommerfeld_coefficient_mJ_per_K2_per_mol_of_atoms": 1.22, "density_g_per_cm3": 5.91, "volume_Å3_per_atom": 13.11, "magnetic_order": "ferrimagnetic", "kind_of_order_is_decided_in_this_method": true, "net_moment_μB_per_formula_unit": 2.66, "dimensions_of_bonding": 3, "is_polar": false, "nearest_neighbours_Å": {"Fe–Al": 2.54, "Fe–Ti": 2.62}, "neighbours": {"Fe": "4 Al at 2.54 Å, 2 Fe at 2.61 and 2.90 Å and 4 Ti at 2.62 Å", "Ti": "8 Fe at 2.62 Å, 2 Al at 2.76 Å and 4 Ti at 3.08 Å", "Al": "8 Fe at 2.54 Å and 2 Ti at 2.76 Å"}, "shortest_distances_of_other_pairs_Å": {"Al–Al": 3.08}, "lowest_mixture_of_other_formulas": [{"formula": "Ti2Fe3Al", "space_group": "P6_3/mmc", "share_of_atoms": 0.667, "formation_energy_eV_per_atom": -0.31, "structure_is_by_analogy": true}, {"formula": "Fe2Al", "space_group": "P-3m1", "share_of_atoms": 0.25, "formation_energy_eV_per_atom": -0.227, "structure_is_from": "Alexandria"}, {"formula": "TiAl2", "space_group": "I4_1/amd", "share_of_atoms": 0.083, "formation_energy_eV_per_atom": -0.471, "structure_is_from": "the Materials Project"}], "energy_above_that_mixture_meV_per_atom": 89}, "measured": ["Measured on Fe2TiAl (phase not stated): saturation moment per atom 0.0275 μB (4.2 K)."], "structure": {"cell": {"a": 3.083, "c": 5.516}, "sites": [["Fe", "2g", 0, 0, 0.2631], ["Ti", "1c", 0.5, 0.5, 0], ["Al", "1d", 0.5, 0.5, 0.5]], "relaxed_in": "r²SCAN", "before_relaxation": {"source": "a calculated one from the Open Quantum Materials Database", "space_group": "P4/mmm", "cell": {"a": 2.913, "c": 5.758}, "sites": [["Fe", "2g", 0, 0, 0.2507], ["Ti", "1c", 0.5, 0.5, 0], ["Al", "1d", 0.5, 0.5, 0.5]]}}, "notes_on_the_results": {"notes": ["The formation energy is relative to ferromagnetic bcc Fe, ω-Ti (lower in r²SCAN than its usual form) and fcc Al.", "Another structure of this formula, one from the Materials Project in space group Fm-3m, lies 46 meV per atom below the crystal. That structure has a formation energy of −0.260 eV per atom and 12.1 Å³ per atom, and is listed with 4 atoms in its primitive cell. On its own mesh of k-points, that structure's gap is zero in r²SCAN. The Materials Project or the COD lists a sample in that space group."]}, "run_times": {"relaxation_and_ground_state": ["The learned potential PET-OMat, first guess at the structure, which DFT may not use (4 atoms): 9 s on 4 vCPUs (Intel Xeon).", "r²SCAN single point, 24 runs: from 7 s (4 atoms, 968 k-points, light settings) to 34 s (8 atoms, 500 k-points, spin-polarised, light settings) on 4 vCPUs (Intel Xeon), summing to 6.1 min.", "r²SCAN single point, 4 runs (spin-polarised): from 6 s (8 atoms, 512 k-points, light settings) to 19 s (16 atoms, 256 k-points, light settings) on 16 vCPUs, summing to 46 s.", "r²SCAN relaxation, 4 runs (4 atoms, spin-polarised): from 13 s (810 k-points, 5 steps) to 22 s (648 k-points, 7 steps) on 4 vCPUs (Intel Xeon), summing to 68 s.", "r²SCAN relaxation, 5 runs (spin-polarised): from 8 s (8 atoms, 392 k-points, 8 steps) to 46 s (16 atoms, 240 k-points, 8 steps) on 16 vCPUs, summing to 99 s.", "r²SCAN single point, 8 runs (4 atoms, spin-polarised): from 10 s (192 k-points) to 32 s (810 k-points, light settings) on 4 vCPUs (Intel Xeon), summing to 3.0 min.", "r²SCAN single point with band energies (4 atoms, 3,872 k-points, bands at 364 k-points, spin-polarised): 13 s on 16 vCPUs (Intel Xeon).", "Together these used 84 vCPU-minutes."]}}